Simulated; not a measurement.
{"formula": "La8P3Te3S", "space_group": "R-3m", "property": "Bader charges", "method": {"name": "r²SCAN+rVV10, with Bader's analysis of the density", "program": "our DFT code", "known_error": "In our tests on over 100 crystals, our DFT code's and VASP's mean charges of an element differed by 0.01 e in the median, and by about 0.3 e at most, in perchlorates, where our DFT code's match a calculation with all the electrons."}, "notes": ["Sites are numbered by element in the order of the structure's list, and are given only where an element's atoms differ by 0.05 e or more.", "A Bader charge is not an oxidation state: in a salt it's usually smaller, and in an alloy it also counts how the atoms share the space.", "Our own script averages the atoms' charges, and gives any maximum of the density on a bond between two like atoms of a non-metal or metalloid to those atoms.", "Electrons between the atoms, as in an electride, count as an atom's unless the density has a maximum there.", "The values leave out spin–orbit coupling."], "structure": {"cell": {"a": 8.629, "c": 22.038}, "sites": [["La", "6c", 0, 0, 0.2386], ["La", "18h", 0.1642, 0.8358, 0.0937], ["P", "9d", 0.5, 0, 0.5], ["Te", "9e", 0.5, 0, 0], ["S", "3b", 0, 0, 0.5]], "relaxed_in": "r²SCAN+rVV10", "starting_structure": "a calculated one from the Alexandria database"}, "values": {"mean_charges_e": {"La": 1.45, "P": -1.94, "Te": -1.4, "S": -1.54}, "charges_of_unlike_sites_e": {"La1": 1.58, "La2": 1.4}, "mean_basin_volumes_Å3": {"La": 27.1, "P": 33.0, "Te": 42.7, "S": 29.7}}, "ground_state": {"method": "r²SCAN+rVV10", "program": "our DFT code", "energy_above_hull_meV_per_atom": 56, "magnetic_order": "none"}, "run_times": {"this_property": ["Our DFT code, r²SCAN+rVV10 single point with Bader charges (15 atoms, 6×6×6 k-mesh): 25 s on 16 vCPUs (AMD EPYC)."]}}